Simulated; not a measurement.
{"formula": "TlAgCu2F8", "space_group": "I422", "property": "Bader charges", "method": {"name": "r²SCAN+U (U = 3 eV on Cu), with Bader's analysis of the density", "program": "our DFT code", "known_error": "In our tests on over 100 crystals, our DFT code's and VASP's mean charges of an element differed by 0.01 e in the median, and by about 0.3 e at most, in perchlorates, where our DFT code's match a calculation with all the electrons."}, "notes": ["A Bader charge is not an oxidation state: in a salt it's usually smaller, and in an alloy it also counts how the atoms share the space.", "Our own script averages the atoms' charges, and gives any maximum of the density on a bond between two like atoms of a non-metal or metalloid to those atoms.", "The values leave out spin–orbit coupling.", "The remaining notes are on the crystal's structure and ground state.", "In our tests on five chlorides and bromides, the gap in r²SCAN with a U was up to 1.5 eV too narrow. We have tested no fluoride, whose gap may be several eV too narrow.", "With spin–orbit coupling a gap in r²SCAN+U is usually too narrow, so it needn't be nearer the real one than the gap without.", "r²SCAN+U can choose the wrong magnetic order, or give one to a crystal that really has none.", "Where Cu is beyond divalent, the gap and the moments can be false: r²SCAN with a U gave both to LaCuO₃, whose films are paramagnetic metals (Wang et al., arXiv:2504.07369, 2025)."], "caution": "The crystal's structure or ground state is in some doubt; see the notes after the results.", "structure": {"cell": {"a": 5.468, "c": 10.247}, "sites": [["Tl", "2a", 0, 0, 0], ["Ag", "2b", 0, 0, 0.5], ["Cu", "4d", 0, 0.5, 0.25], ["F", "16k", 0.1617, 0.3054, 0.1231]], "relaxed_in": "r²SCAN+U (U = 3 eV on Cu)", "starting_structure": "a calculated one, made by putting other elements into a structure from the Materials Project or the Crystallography Open Database and relaxing it with the learned potential PET-OMat"}, "values": {"mean_charges_e": {"Tl": 2.0, "Ag": 0.85, "Cu": 1.42, "F": -0.71}, "mean_basin_volumes_Å3": {"Tl": 13.8, "Ag": 17.7, "Cu": 10.3, "F": 12.6}}, "ground_state": {"method": "r²SCAN+U", "program": "our DFT code", "energy_above_hull_meV_per_atom": 5, "magnetic_order": "antiferromagnetic", "kind_of_order_is_decided_in_this_method": false}, "notes_on_the_results": {"notes": ["The remaining notes are on the crystal's structure and ground state.", "The magnetic order is undecided, since the lowest states are too close to rank with confidence."]}, "run_times": {"this_property": ["Our DFT code, r²SCAN+U single point with Bader charges (24 atoms, 128 k-points, spin-polarised): 63 s on 16 vCPUs (Intel Xeon)."]}}